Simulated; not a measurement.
{"formula": "BiInS3", "space_group": "Pnma", "property": "orbital make-up of the electronic states", "method": {"name": "r²SCAN+rVV10, with Löwdin's projections of the states", "program": "our DFT code", "known_error": "In our tests on 61 crystals, our DFT code and VASP agreed within 0.05 eV on a centre and 1 point on a share nine times in ten, but another choice of orbitals often changes a share by 10 to 60% of itself, and typically moves a centre by 0.1 eV, or by 0.3 for an early metal's d and 0.7 for a metal's p."}, "notes": ["Our DFT code projects the states on free atoms' orbitals, made orthogonal by Löwdin's method, and our own script averages over energy, so counts and shares are approximate.", "A shell's centre is the mean energy of the middle 80% of its filled states, over all its element's atoms, and its marks are the means around their 10% and 90% points. Its count includes its share of the bonds, so a formally empty shell has one too.", "Energies are from the valence-band top, and states are counted down to −17 eV. A shell may have gaps between its marks, so its centre is a mean and needn't be a level. Weight in a distant band can pull a mark far out, and the centre too.", "The shares of the highest filled and the lowest empty state are means over any states that are degenerate with them. Those within 0.3 eV can differ, since a flatter band nearby can outweigh that state.", "The rest of the states lies in shells that aren't named, such as most elements' outer s, or in no orbital, as between the atoms.", "These states are calculated without spin–orbit coupling, which would split Bi 6p and In 5p.", "The remaining notes are on the crystal's structure and ground state.", "Without spin–orbit coupling, the gap in r²SCAN+rVV10 of a compound of Pb, Bi or Po can be far wider than the real one, as it is in PbTe and Bi₂Te₃.", "With spin–orbit coupling a gap in r²SCAN+rVV10 is usually too narrow, so it needn't be nearer the real one than the gap without."], "caution": "The crystal's structure or ground state is in some doubt; see the notes after the results.", "structure": {"cell": {"a": 9.333, "b": 3.903, "c": 13.11}, "sites": [["Bi", "4c", 0.0166, 0.25, 0.155], ["In", "4c", 0.1571, 0.25, 0.5428], ["S", "4c", 0.1605, 0.25, 0.9776], ["S", "4c", 0.3053, 0.25, 0.7094], ["S", "4c", 0.4965, 0.25, 0.1153]], "relaxed_in": "r²SCAN+rVV10", "starting_structure": "a calculated one from the Alexandria database"}, "values": {"filled_shells": {"Bi 6s": {"electrons_per_atom": 1.9, "centre_eV": -9.82, "lower_mark_eV": -13.4, "upper_mark_eV": -3.7}, "Bi 6p": {"electrons_per_atom": 2.2, "centre_eV": null, "lower_mark_eV": null, "upper_mark_eV": -1.4}, "In 5s": {"electrons_per_atom": 0.9, "centre_eV": -5.75, "lower_mark_eV": -12.6, "upper_mark_eV": -3.2}, "In 5p": {"electrons_per_atom": 1.6, "centre_eV": null, "lower_mark_eV": null, "upper_mark_eV": -1.3}, "S 3p": {"electrons_per_atom": 4.6, "centre_eV": -2.01, "lower_mark_eV": -4.7, "upper_mark_eV": -0.3}}, "shares_within_0.3_eV_of_the_valence_band_top_percent": {"S 3p": 92, "Bi 6s": 3, "Bi 6p": 1, "In 5p": 1, "the rest": 2}, "shares_within_0.3_eV_of_the_conduction_band_bottom_percent": {"Bi 6p": 54, "S 3p": 23, "In 5s": 8, "Bi 6s": 2, "In 5p": 1, "the rest": 13}, "shares_of_the_highest_filled_state_percent": {"S 3p": 92, "Bi 6s": 5, "Bi 6p": 1, "the rest": 2}, "shares_of_the_lowest_empty_state_percent": {"Bi 6p": 59, "S 3p": 19, "In 5s": 6, "Bi 6s": 1, "In 5p": 1, "the rest": 13}}, "ground_state": {"method": "r²SCAN+rVV10", "program": "our DFT code", "energy_above_hull_meV_per_atom": 0, "magnetic_order": "none"}, "notes_on_the_results": {"notes": ["Part of Bi 6p lies far down, among the s bands, which pull its lower mark down to −11.2 eV, and can pull its centre too, which comes out at −3.76 eV, so neither is given as a value.", "Part of In 5p lies far down, among the s bands, which pull its lower mark down to −13.0 eV, and can pull its centre too, which comes out at −6.01 eV, so neither is given as a value.", "The remaining notes are on the crystal's structure and ground state.", "Learned potentials relaxed some other structures of this formula and put them higher, and DFT didn't calculate them, so one may still be lower."]}, "run_times": {"this_property": ["Our DFT code, r²SCAN+rVV10 single point with density of states (20 atoms, 63 k-points, 420-point k-mesh for the density of states): 22 s on 16 vCPUs (AMD EPYC)."]}}